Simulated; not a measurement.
{"formula": "La2MnSbO7", "space_group": "Imma", "property": "dielectric response", "method": {"name": "PBEsol+U (U = 3.9 eV on Mn) perturbation theory, at 0 K", "program": "dft", "known_error": "In our tests of PBEsol on magnetic insulators, nearly all with a U, the electronic permittivity was typically 17% above the measured one (17 crystals, whose mean errors ran from 5 to 40%), and the static one typically 15% off, mostly too high, and at worst by about 43% (19, many measured at room temperature)."}, "notes": ["The values leave out spin–orbit coupling.", "The remaining notes are on the crystal's structure and ground state.", "In our tests on oxides, the gap in r²SCAN with a U missed measured ones by 0.5 eV on average, and was about as often too wide as too narrow.", "r²SCAN+U can choose the wrong magnetic order, or give one to a crystal that really has none."], "caution": "The crystal's structure or ground state is in some doubt; see the notes after the results.", "values": {"static_permittivity": null, "electronic_permittivity": null, "ionic_permittivity": null, "refractive_index": null, "principal_refractive_indices": null, "birefringence": null, "reflectance_below_the_gap": null, "electronic_polarisability_Å3_per_formula_unit": null, "static_permittivity_tensor": null, "electronic_permittivity_tensor": null, "born_charges_e": null, "infrared_active_frequencies_cm-1": null, "permittivity_that_each_adds": null, "other_optical_frequencies_cm-1": null, "highest_polar_longitudinal_frequency_cm-1": null}, "structure": {"cell": {"a": 7.314, "b": 7.611, "c": 10.661}, "sites": [["La", "4a", 0, 0, 0], ["La", "4c", 0.25, 0.25, 0.25], ["Mn", "4d", 0.25, 0.25, 0.75], ["Sb", "4b", 0, 0, 0.5], ["O", "4e", 0, 0.25, 0.1223], ["O", "4e", 0, 0.25, 0.4304], ["O", "4e", 0, 0.25, 0.822], ["O", "16j", 0.1986, 0.0387, 0.6237]], "relaxed_in": "r²SCAN+U (U = 1.7 eV on Mn)", "starting_structure": "a guess, made by putting other elements into another crystal's structure, and relaxing or resizing it with learned potentials"}, "ground_state": {"method": "r²SCAN+U", "program": "dft", "energy_above_hull_meV_per_atom": 28, "magnetic_order": "ferromagnetic", "kind_of_order_is_decided_in_this_method": false}, "notes_on_the_results": {"notes": ["No permittivity is given. In r²SCAN+U the gap is under 0.3 eV, so the crystal was relaxed again in PBEsol+U, with a U of 3.9 eV on Mn. These results are for that crystal, and the structure that is given is the one from which it began. The new cell is 0.9% smaller, and its gap on the k-mesh is 0.04 eV. In PBEsol+U the crystal has no gap, so it screens a steady field completely.", "The remaining notes are on the crystal's structure and ground state.", "The magnetic order is undecided, since the lowest states are too close to rank with confidence.", "The gap depends on the order: in r²SCAN+U and on the same k-points, another state, with opposed spins and no net moment, has a gap that is 0.33 eV wider."]}, "run_times": {"this_property": ["PBEsol+U single point, 4 runs (22 atoms, spin-polarised): from 10 s (16 k-points, light settings) to 21 s (45 k-points) on 4 vCPUs (Intel Xeon), summing to 69 s.", "PBEsol+U single point (22 atoms, 300 k-points, spin-polarised): 22 s on 16 vCPUs (AMD EPYC).", "PBEsol+U search for the lowest filling of the orbitals, 2 runs (22 atoms, 2×2×2 k-mesh, spin-polarised, light settings): 18 to 60 s each on 4 vCPUs (Intel Xeon).", "PBEsol+U relaxation (22 atoms, 5×5×5 k-mesh, spin-polarised, 6 steps): 22 s on 16 vCPUs (AMD EPYC).", "PBEsol+U single point with band energies, 2 runs (22 atoms, 300 k-points, spin-polarised): 17 s (bands at 12 k-points) and 51 s (bands at 154 k-points) on 16 vCPUs (AMD EPYC).", "Together these used 40 vCPU-minutes."]}}